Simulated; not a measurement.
{"formula": "Ta5Nb4Pd2", "space_group": "C2/m", "property": "optical response and colour of a metal", "method": {"name": "r²SCAN", "program": "dft", "known_error": "In our tests on 21 metals, its reflectance near 633 nm missed the measured one by 4 percentage points in the median, but by 19 to 28 in copper, TiN and AuAl₂, and in an earlier test by 38 in VN."}, "notes": ["The spectrum is that of independent particles, without local fields or spin–orbit coupling. The free electrons' damping isn't calculated, but taken as 0.1 eV. The transitions between bands are smeared by 0.1 eV, and their lifetimes, which would smooth peaks and dips, are left out.", "A reflectance is a flat surface's at normal incidence, and the colour is that of its mirror reflection in daylight. They and ε are means over polarisations. The film is free-standing and has that mean ε, and the sunlight is AM1.5G. The sphere is far smaller than the wavelength, and a value for a range is a mean over photon energy.", "The lowest plasmon is taken as the first energy at which ε₁ rises through zero with an ε₂ under 2, or under 5 if that zero is sharp. The strongest peak of energy loss can lie far higher. Over 8 eV ε₁ often grazes zero, so the plasmon can be many eV wide, and another zero could have counted. Its energy hasn't been tested against measurement."], "values": {"unscreened_plasma_energy_of_free_electrons_eV": 3.92, "least_unscreened_plasma_energy_over_polarisations_eV": 3.26, "polarisation_of_plasmon_and_onset": "in the direction in which the crystal conducts best", "lowest_plasmon_eV": 20.5, "interband_onset_eV": null, "reflectance_percent": {"450 nm": 57, "550 nm": 62, "633 nm": 65, "650 nm": 65}, "permittivity_at_633_nm": {"ε1": -8.7, "ε2": 26}, "interband_ε2": {"0.5 eV": 129, "0.75 eV": 90, "1 eV": 63, "1.25 eV": 47, "1.5 eV": 36, "2 eV": 26, "3 eV": 16, "5 eV": 14}, "plasmonic_quality_−ε1/ε2_at_633_nm": 0.33, "colour_CIELAB": {"L*": 83, "a*": 0, "b*": 4, "C*": 4}, "sunlight_absorbed_by_an_opaque_piece_percent": 33, "daylight_through_a_10_nm_film_percent": 17, "width_of_hyperbolic_range_eV": 0.0, "absorption_of_a_small_sphere_in_water_um2_per_um3": {"400 to 700 nm": 13, "700 to 1350 nm": 3.3}, "mean_interband_ε2_from_800_to_2500_nm": 68}, "structure": {"cell": {"a": 17.04, "b": 3.284, "c": 7.162, "beta": 106.49}, "sites": [["Ta", "2a", 0, 0, 0], ["Ta", "4i", 0.2735, 0, 0.366], ["Ta", "4i", 0.3639, 0, 0.8279], ["Nb", "4i", 0.1818, 0, 0.9032], ["Nb", "4i", 0.4569, 0, 0.2809], ["Pd", "4i", 0.0997, 0, 0.4456]], "relaxed_in": "r²SCAN", "starting_structure": "a calculated one from the Alexandria database"}, "ground_state": {"method": "r²SCAN", "program": "dft", "energy_above_hull_meV_per_atom": 53, "magnetic_order": "none"}, "notes_on_the_results": {"notes": ["The free electrons' plasma energy is 3.92 eV (4.4 along b, 4.0 along c and 3.3 perpendicular to the bc plane). The plasmon is given for light polarised in the direction in which the crystal conducts best. With the transitions between bands, the lowest plasmon lies at 20.50 eV, where that polarisation's ε₁ rises through zero and ε₂, with the free electrons' part, is 0.64.", "For light polarised in the direction in which the crystal conducts best, the ε₂ of the transitions between bands is already over 1 at 0.3 eV, the lowest energy that is looked at, so no onset is given. A clear window, in which it stays under 1 just above the plasmon, is looked for only where the plasmon lies under 5 eV.", "At 633 nm, depending on the polarisation, the reflectance runs from 63 to 67%, a contrast of 3 points by the unrounded values.", "The absorption of a small sphere of it in water has no strong, clear peak between 0.5 and 5 eV, but rises to 38 μm² per μm³ by 5 eV. The sphere's plasmon needs ε₁ near −3.5 and a small ε₂.", "From 3.50 eV to 4.23 eV, ε₁ is negative for one polarisation and positive for another, and that is the widest of several such stretches. But to count as hyperbolic it has to be larger in size than ε₂ in both, and no such range is 0.05 eV wide. Within that stretch it comes nearest at 3.97 eV, where ε is −1.2 + 13i at 23° from c and 1.2 + 13i at 40° from a."]}, "run_times": {"this_property": ["r²SCAN single point with independent-particle optics (11 atoms, 405 k-points, 190 bands, k·p interpolation between the k-points): 77 s on 16 vCPUs (AMD EPYC)."]}}